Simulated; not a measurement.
{"formula": "CoAuTe4", "space_group": "C2/m", "property": "optical response and colour of a metal", "method": {"name": "r²SCAN+rVV10", "program": "dft", "known_error": "In our tests on 21 metals, its reflectance near 633 nm missed the measured one by 4 percentage points in the median, but by 19 to 28 in copper, TiN and AuAl₂, and in an earlier test by 38 in VN."}, "notes": ["The spectrum is that of independent particles, without local fields or spin–orbit coupling. The free electrons' damping isn't calculated, but taken as 0.1 eV. The transitions between bands are smeared by 0.1 eV, and their lifetimes, which would smooth peaks and dips, are left out.", "A reflectance is a flat surface's at normal incidence, and the colour is that of its mirror reflection in daylight. They and ε are means over polarisations. The film is free-standing and has that mean ε, and the sunlight is AM1.5G. The sphere is far smaller than the wavelength, and a value for a range is a mean over photon energy.", "The lowest plasmon is taken as the first energy at which ε₁ rises through zero with an ε₂ under 2, or under 5 if that zero is sharp. The strongest peak of energy loss can lie far higher. Over 8 eV ε₁ often grazes zero, so the plasmon can be many eV wide, and another zero could have counted. Its energy hasn't been tested against measurement."], "caution": "The crystal's structure or ground state is in some doubt; see the notes after the results.", "structure": {"cell": {"a": 12.561, "b": 3.923, "c": 7.122, "beta": 123.36}, "sites": [["Co", "2a", 0, 0, 0], ["Au", "2d", 0, 0.5, 0.5], ["Te", "4i", 0.1431, 0, 0.8523], ["Te", "4i", 0.3815, 0, 0.7221]], "relaxed_in": "r²SCAN+rVV10", "starting_structure": "a calculated one from the Alexandria database"}, "values": {"unscreened_plasma_energy_of_free_electrons_eV": 3.83, "least_unscreened_plasma_energy_over_polarisations_eV": 2.08, "polarisation_of_plasmon_and_onset": "in the direction in which the crystal conducts best", "lowest_plasmon_eV": 17.64, "interband_onset_eV": null, "reflectance_percent": {"450 nm": 57, "550 nm": 63, "633 nm": 65, "650 nm": 65}, "permittivity_at_633_nm": {"ε1": -7.7, "ε2": 26}, "interband_ε2": {"0.5 eV": 38, "0.75 eV": 44, "1 eV": 48, "1.25 eV": 50, "1.5 eV": 34, "2 eV": 25, "3 eV": 13, "5 eV": 5.1}, "plasmonic_quality_−ε1/ε2_at_633_nm": 0.29, "colour_CIELAB": {"L*": 84, "a*": 0, "b*": 5, "C*": 5}, "sunlight_absorbed_by_an_opaque_piece_percent": 37, "daylight_through_a_10_nm_film_percent": 21, "width_of_hyperbolic_range_eV": 0.0, "absorption_of_a_small_sphere_in_water_um2_per_um3": {"400 to 700 nm": 15, "700 to 1350 nm": 3.3}, "mean_interband_ε2_from_800_to_2500_nm": 44}, "ground_state": {"method": "r²SCAN+rVV10", "program": "dft", "energy_above_hull_meV_per_atom": 22, "magnetic_order": "none"}, "notes_on_the_results": {"notes": ["The free electrons' plasma energy is 3.83 eV (4.5 at 54° from c, 4.4 along b and 2.1 at 21° from a). The plasmon is given for light polarised in the direction in which the crystal conducts best. That polarisation's ε₁ first rises through zero at 0.61 eV, but with an ε₂ of 47 that is too damped to count as a plasmon. The lowest zero that is sharp, or has little loss, is the plasmon at 17.64 eV.", "Up to 8 eV, the mean ε₂ of the transitions between bands has a local peak of 51 at 1.2 eV. For light polarised in the direction in which the crystal conducts best, the ε₂ of the transitions between bands is already over 1 at 0.3 eV, the lowest energy that is looked at, so no onset is given. A clear window, in which it stays under 1 just above the plasmon, is looked for only where the plasmon lies under 5 eV.", "At 633 nm, by axis, ε is −17 + 25i along b, −11 + 26i at 58° from a and 4.4 + 28i at 24° from c. Depending on the polarisation, the reflectance runs from 57 to 71%, a contrast of 14 points.", "The absorption of a small sphere of it in water has no strong, clear peak between 0.5 and 5 eV, but rises to 103 μm² per μm³ by 5 eV. The sphere's plasmon needs ε₁ near −3.5 and a small ε₂.", "From 1.18 eV to 2.11 eV, ε₁ is negative for one polarisation and positive for another, and that is the widest of several such stretches. But to count as hyperbolic it has to be larger in size than ε₂ in both, and no such range is 0.05 eV wide. Within that stretch it comes nearest at 1.46 eV, where ε is −22 + 39i at 55° from c and 14 + 26i at 22° from a.", "The remaining notes are on the crystal's structure and ground state.", "Another structure of this formula, one built by analogy with a form of CoAuSe₄, in space group P2/m, lies 16 meV per atom below the crystal."]}, "run_times": {"this_property": ["r²SCAN+rVV10 single point with independent-particle optics (6 atoms, 432 k-points, 216-point k-mesh for the optics, 99 bands, k·p interpolation between the k-points): 84 s on 4 vCPUs (AMD EPYC)."]}}